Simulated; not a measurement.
{"formula": "BiTeI", "space_group": "P3m1", "property": "the optical frequencies, with the atoms that move in each", "method": {"name": "lattice dynamics at Γ, starting from the crystal as relaxed in r²SCAN+D4", "program": "our DFT code", "run_in": "r²SCAN+D4", "as_run": ["Our DFT code calculated the vibrations at Γ from displacements in r²SCAN+D4, for the relaxed crystal."], "in_general": "The harmonic frequencies at the zone centre of the primitive cell are calculated in the ground state's own method and magnetic order, for a metal or an insulator. They leave out the longitudinal shift, anharmonicity and the rest of the zone, so they can't show that a crystal is stable. Against 15 or more crystals' measurements, r²SCAN's and HSE06's highest frequency was typically 2 or 3% off, more if soft. Our DFT code gives the force constants, or VASP the forces on displaced atoms, from which our own scripts take them. The scripts impose the crystal's symmetry and the acoustic sum rule, and find the modes.", "caveats": ["It is sometimes given in P3, a subgroup of this structure's P3m1."]}, "notes": ["Our DFT code calculated the vibrations at Γ from displacements in r²SCAN+D4, for the relaxed crystal."], "values": {"lowest_optical_vibration_at_Γ_in_cm⁻¹": 60, "highest_vibration_at_Γ_without_the_longitudinal_shift_in_cm⁻¹": 152}, "structure": {"cell": {"a": 4.373, "c": 7.075}, "sites": [["Bi", "1a", 0, 0, 0], ["Te", "1b", "1/3", "2/3", 0.2395], ["I", "1c", "2/3", "1/3", 0.7037]], "relaxed_in": "r²SCAN+D4", "starting_structure": "a calculated one from the Materials Project"}, "notes_on_the_results": {"notes": ["Optical vibrations at Γ in cm⁻¹, each with the element that has the largest share of its kinetic energy: 60 (×2, 65% I), 100 (70% I), 108 (×2, 72% Te), 152 (52% Te). In a polar crystal these are the transverse frequencies.", "Each element's frequency in cm⁻¹, if one of its atoms moved in every primitive cell, all in step, with the other atoms held, as a root mean square over sites and directions: Bi 79, Te 102 and I 68. The root mean square of all the frequencies at Γ, with the three acoustic ones as zero, is 84 cm⁻¹."]}, "run_times": {"this_calculation": ["Our DFT code, r²SCAN+D4 finite-difference Γ-point phonons with their ground state (3 atoms, 144 k-points): 95 s on 4 vCPUs (Intel Xeon)."]}}